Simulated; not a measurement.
{"formula": "Na2AgYF6", "space_group": "P2_1/c", "property": "effective masses", "method": {"name": "r²SCAN without spin–orbit coupling or phonons, as the bare bands' conductivity masses, averaged over each edge's carriers at 300 K", "program": "The DFT code and BoltzTraP2 26.3.1", "known_error": "We have no test on bands as narrow as its holes', whose masses depend strongly on the functional, and whose real carriers often hop as small polarons, while in our tests the electrons' masses of 12 semiconductors were 8% off HSE06's."}, "notes": ["A carrier's mass is the harmonic mean over directions.", "The distance to the next band is the least at one k-point, among the states within 0.1 eV of the edge.", "Values are capped at 50 mₑ. A heavier mass is only rough, and the interpolation's noise can make it far too light.", "Coordinates of k are in the reciprocal axes of the conventional cell.", "The remaining notes are on the crystal's structure and ground state.", "r²SCAN puts Cu's and Ag's filled d levels too high, so such a compound's gap is typically 1 to 2 eV too narrow, and can close."], "values": {"electron_mass_mₑ": 0.66, "electron_masses_by_direction_mₑ": {"along b": 0.61, "at 2° from a": 0.65, "at 2° from the normal to the ab plane": 0.73}, "electron_density_of_states_mass_mₑ": 0.66, "effective_density_of_conduction_states_at_300_K_per_cm3": 1.3e+19, "conduction_bottom_at": "Γ", "distance_to_the_next_conduction_band_eV": 1.22, "hole_mass_mₑ": 9.0, "hole_masses_by_direction_mₑ": {"along a": 5.8, "along b": 6.4, "normal to the ab plane": "over 50"}, "hole_density_of_states_mass_mₑ": 12, "effective_density_of_valence_states_at_300_K_per_cm3": 1.1e+21, "valence_top_at": "zone-boundary point k = (0.5, 0, 0)", "distance_to_the_next_valence_band_eV": 0.0}, "structure": {"cell": {"a": 5.833, "b": 5.95, "c": 10.374, "beta": 123.08}, "sites": [["Na", "4e", 0.21, 0.0302, 0.7148], ["Ag", "2a", 0, 0, 0], ["Y", "2d", 0.5, 0, 0.5], ["F", "4e", 0.1492, 0.1697, 0.475], ["F", "4e", 0.2013, 0.7345, 0.3706], ["F", "4e", 0.4413, 0.1436, 0.2918]], "relaxed_in": "r²SCAN", "starting_structure": "a calculated one from the Alexandria database"}, "ground_state": {"method": "r²SCAN", "program": "dft", "energy_above_hull_meV_per_atom": 87, "magnetic_order": "none"}, "notes_on_the_results": {"notes": ["Holes, whose edge lies at the zone-boundary point k = (0.5, 0, 0): 5.80 mₑ along a, 6.36 along b and 260 normal to the ab plane, with a harmonic mean of 9.00. Their density-of-states mass, with all bands and valleys, is 12.1 mₑ. At the edge's own wavevector, the next band lies 0.01 eV lower. Among the states within 0.1 eV of the edge, that vertical distance falls to zero."]}, "run_times": {"this_property": ["r²SCAN single point with band energies, 5 runs (20 atoms, 36 k-points): from 14 s (bands at 63 k-points) to 33 s (bands at 291 k-points) on 16 vCPUs (Intel Xeon), summing to 2.1 min.", "BoltzTraP2, band interpolation and Boltzmann transport (20 atoms, 3 bands, 473 irreducible k-points): 4 s on 4 vCPUs (AMD EPYC).", "Together these used 33 vCPU-minutes."]}}